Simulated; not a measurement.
{"formula": "Li6Zr2O7", "space_group": "C2/c", "property": "effective masses", "method": {"name": "r²SCAN without spin–orbit coupling or phonons, as the bare bands' conductivity masses, averaged over each edge's carriers at 300 K", "program": "The DFT code and BoltzTraP2 26.3.1", "known_error": "In our tests against HSE06 with spin–orbit coupling, r²SCAN's mean masses were 8% off for the electrons of 12 semiconductors and 13% off for the holes of nine, which were mostly too light."}, "notes": ["A carrier's mass is the harmonic mean over directions.", "The distance to the next band is the least at one k-point, among the states within 0.1 eV of the edge.", "Coordinates of k are in the reciprocal axes of the conventional cell.", "The remaining notes are on the crystal's structure and ground state.", "The gap in r²SCAN is typically 20 to 30% too narrow, by our tests."], "structure": {"cell": {"a": 10.418, "b": 5.979, "c": 10.198, "beta": 100.21}, "sites": [["Li", "8f", 0.0599, 0.1441, 0.0841], ["Li", "8f", 0.0671, 0.3995, 0.6015], ["Li", "8f", 0.2064, 0.1286, 0.8956], ["Zr", "8f", 0.1834, 0.3791, 0.3645], ["O", "4e", 0, 0.3428, 0.25], ["O", "8f", 0.1214, 0.3772, 0.9785], ["O", "8f", 0.1326, 0.1311, 0.5023], ["O", "8f", 0.2543, 0.1131, 0.2574]], "relaxed_in": "r²SCAN", "starting_structure": "a measured one from the Crystallography Open Database"}, "values": {"electron_mass_mₑ": 1.0, "electron_masses_by_direction_mₑ": {"normal to the bc plane": 0.67, "along b": 1.2, "along c": 1.6}, "electron_density_of_states_mass_mₑ": 1.9, "effective_density_of_conduction_states_at_300_K_per_cm3": 6.8e+19, "conduction_bottom_at": "zone-boundary point k = (0, 0, 0.5)", "distance_to_the_next_conduction_band_eV": 0.0, "hole_mass_mₑ": 2.3, "hole_masses_by_direction_mₑ": {"along b": 1.2, "at 2° from [10−1]": 2.6, "at 4° from [101]": 8.9}, "hole_density_of_states_mass_mₑ": 2.6, "effective_density_of_valence_states_at_300_K_per_cm3": 1.1e+20, "valence_top_at": "Γ", "distance_to_the_next_valence_band_eV": 0.0}, "ground_state": {"method": "r²SCAN", "program": "dft", "energy_above_hull_meV_per_atom": 0, "magnetic_order": "none"}, "notes_on_the_results": {"notes": ["Two bands meet at the conduction bottom."]}, "run_times": {"this_property": ["r²SCAN single point with band energies, 5 runs (30 atoms, 36 k-points): from 11 s (bands at 60 k-points) to 35 s (bands at 320 k-points) on 16 vCPUs (AMD EPYC), summing to 2.2 min.", "BoltzTraP2, band interpolation and Boltzmann transport (30 atoms, 14 bands, 570 irreducible k-points): 7 s on 4 vCPUs (AMD EPYC).", "Together these used 36 vCPU-minutes."]}}